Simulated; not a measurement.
{"formula": "Al6Ge5", "space_group": "R-3c", "property": "band gap", "method": {"name": "HSE06, without phonons or spin–orbit coupling, but for the values that name the coupling", "program": "dft"}, "notes": ["HSE06's band edges were sought on its k-mesh, at points where the ground state's bands lie at or near their edges, and where its own levels pointed to a narrower gap. So a place that symmetry doesn't fix is usually taken from those bands, and is only rough.", "Coordinates of k are in the reciprocal axes of the conventional cell."], "values": {"band_gap_eV": 0.83, "gap_type": "indirect", "valence_top_at": "Γ", "conduction_bottom_at": "near k = (0.32, 0.36, 0.18)", "least_direct_gap_eV": 1.12, "least_direct_gap_at": "near k = (0, 0.13, 0.21)", "band_gap_with_spin_orbit_eV": 0.78}, "structure": {"cell": {"a": 11.455, "c": 11.666}, "sites": [["Al", "36f", 0.0763, 0.2389, 0.4091], ["Ge", "12c", 0, 0, 0.1436], ["Ge", "18e", 0.35, 0, 0.25]], "relaxed_in": "r²SCAN", "starting_structure": "a calculated one from the Materials Project"}, "ground_state": {"method": "r²SCAN", "program": "dft", "energy_above_hull_meV_per_atom": 47, "band_gap_eV": 0.68, "magnetic_order": "none"}, "notes_on_the_results": {"notes": ["The gap with spin–orbit coupling is HSE06's, less the 0.05 eV that the coupling takes from the gap in r²SCAN on this structure."], "on_the_method": {"known_error": "In our tests on 27 semiconductors to which it gave under 1 eV, HSE06 missed the measured gap by 0.2 eV on average."}}, "run_times": {"this_property": ["HSE06 single point with band energies (22 atoms, 54 k-points, bands at 6 k-points): 5.9 min on 16 vCPUs (Intel Xeon).", "r²SCAN+SOC single point with band energies (22 atoms, 54 k-points, with a search for the band edges): 9.0 min on 16 vCPUs (AMD EPYC).", "Together these used 4.0 vCPU-hours.", "Of these, the runs added for a study of the band edges with spin–orbit coupling used 2.4 vCPU-hours."]}}